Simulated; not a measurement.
{"formula": "Ni2PtZn", "space_group": "P4/mmm", "property": "Bader charges", "method": {"name": "r²SCAN, with Bader's analysis of the density", "program": "our DFT code", "known_error": "In our tests on over 100 crystals, our DFT code's and VASP's mean charges of an element differed by 0.01 e in the median, and by about 0.3 e at most, in perchlorates, where our DFT code's match a calculation with all the electrons."}, "notes": ["A Bader charge is not an oxidation state: in a salt it's usually smaller, and in an alloy it also counts how the atoms share the space.", "Our own script averages the atoms' charges, and gives any maximum of the density on a bond between two like atoms of a non-metal or metalloid to those atoms.", "Electrons between the atoms, as in an electride, count as an atom's unless the density has a maximum there.", "The values leave out spin–orbit coupling.", "The remaining notes are on the crystal's structure and ground state.", "r²SCAN can give a metal moments that are too large, or that the real one lacks, and can choose the wrong order."], "structure": {"cell": {"a": 3.643, "c": 3.739}, "sites": [["Ni", "2e", 0, 0.5, 0.5], ["Pt", "1a", 0, 0, 0], ["Zn", "1c", 0.5, 0.5, 0]], "relaxed_in": "r²SCAN", "starting_structure": "a calculated one from the Alexandria database"}, "values": {"mean_charges_e": {"Ni": 0.13, "Pt": -0.8, "Zn": 0.54}, "mean_basin_volumes_Å3": {"Ni": 11.0, "Pt": 17.6, "Zn": 10.1}}, "ground_state": {"method": "r²SCAN", "program": "our DFT code", "energy_above_hull_meV_per_atom": 58, "magnetic_order": "ferromagnetic"}, "run_times": {"this_property": ["Our DFT code, r²SCAN single point with Bader charges (4 atoms, 4,056 k-points, spin-polarised): 64 s on 4 vCPUs (AMD EPYC)."]}}